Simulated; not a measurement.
{"formula": "Rb3Dy2HoO6", "space_group": "C2/m", "property": "refractive index and optical absorption", "method": {"name": "r²SCAN by independent particles, moved to HSE06's gap, without excitons, local fields, phonons or spin–orbit coupling", "program": "our DFT code", "known_error": "We have no test with 4f electrons held in the core, and in our tests on 54 other crystals with direct gaps over 1.2 eV, it missed the refractive index measured below the gap by 3% on average."}, "notes": ["The 4f electrons of Dy and Ho are held in the core, so every transition from or to them is missing, and the real crystal can absorb light below these onsets.", "Coordinates of k are in the reciprocal axes of the conventional cell.", "The remaining notes are on the crystal's structure and ground state.", "Dy and Ho are calculated as trivalent, with their 4f electrons held in the core, so those moments and levels are left out. Their PAW files are pslibrary's, regenerated with an added f projector that was set by agreement with VASP.", "The gap in r²SCAN is usually too narrow, but the 4f levels that are left out, above all Pr's and Tb's, can really lie inside a wide gap, and make the real one narrower still."], "structure": {"cell": {"a": 6.011, "b": 10.411, "c": 6.807, "beta": 107.12}, "sites": [["Rb", "2a", 0, 0, 0], ["Rb", "4g", 0, 0.3334, 0], ["Dy", "4h", 0, 0.1667, 0.5], ["Ho", "2d", 0, 0.5, 0.5], ["O", "4i", 0.2267, 0, 0.6755], ["O", "8j", 0.2244, 0.3341, 0.6755]], "relaxed_in": "r²SCAN", "starting_structure": "a calculated one from the Alexandria database"}, "values": {"refractive_index_at_long_wavelengths": 1.83, "electronic_permittivity": 3.35, "refractive_index_at_589_nm": 1.86, "refractive_index_at_589_nm_by_polarisation": {"perpendicular to the ab plane": 1.81, "along a": 1.88, "along b": 1.88}, "birefringence_at_long_wavelengths": 0.062, "birefringence_at_589_nm": 0.066, "abbe_number": 42, "onset_of_direct_absorption_at_1_per_μm_eV": 5.25, "onset_above_band_gap_eV": 0.17, "onset_of_direct_absorption_at_10_per_μm_eV": 5.56, "direct_absorption_at_589_nm_per_μm": 0, "efficiency_of_an_ideal_solar_cell_0.5_μm_thick_by_direct_absorption_percent": 0.0}, "ground_state": {"method": "r²SCAN", "program": "our DFT code", "energy_above_hull_meV_per_atom": 2, "magnetic_order_without_4f_moments": "none"}, "notes_on_the_results": {"notes": ["Every transition is moved up by 1.00 eV, which makes the least direct gap 5.18 eV, as in HSE06. The band gap in HSE06 is 5.08 eV, and without phonons nothing is absorbed between the two.", "The transition across r²SCAN's least direct gap, at a point near k = (0.5, 0.41, −0.5), is forbidden or nearly so: its Kane energy 2|p|²/m is under 0.01 eV. The first transition at that point whose mean Kane energy is 1 eV or more lies 2.78 eV higher.", "The polarisations' onsets lie close together: their spread, from where one reaches 1 per μm to where all do, is 0.05 eV.", "Up to 12 eV, the mean ε₂, smoothed by 0.1 eV, has peaks of 2.7 at 7.3 eV, 3.0 at 8.0 eV and 4.7 at 9.7 eV.", "The onsets share the error of HSE06's gap. In our tests on crystals other than halides to which it gave 4 to 6 eV, HSE06 missed 14 measured band gaps by 0.4 eV on average, nearly always too narrow, and 28 edges of absorption by as much, either way."]}, "run_times": {"this_property": ["Our DFT code, HSE06 single point with band energies (12 atoms, 3×3×3 k-mesh, bands at 9 k-points): 2.1 min on 16 vCPUs (Intel Xeon).", "Our DFT code, r²SCAN single point with independent-particle optics (12 atoms, 100 k-points, 105 bands, k·p interpolation between the k-points): 2.2 min on 4 vCPUs (Intel Xeon).", "Our DFT code, r²SCAN single point with independent-particle optics (12 atoms, 100 k-points, 1 k-point for the optics, 38 empty bands): 20 s on 4 vCPUs (Intel Xeon).", "Together these used 44 vCPU-minutes."]}}